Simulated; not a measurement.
{"formula": "Cu2Au2Sn", "space_group": "P4/mbm", "property": "Mössbauer parameters", "of": {"nucleus": "119Sn"}, "method": {"name": "r²SCAN", "program": "dft", "known_error": "In our tests its isomer shifts missed 27 measured ones by 0.12 mm/s on average, and its splittings were typically a quarter off, and too large for tin(II)."}, "notes": ["The parameters are for atoms at rest. Velocities are for the γ ray of 23.87 keV. The splitting has the sign of eQVzz, for the excited level's tabulated quadrupole moment Q of −132 mb (Stone, IAEA, INDC(NDS)-0833, 2021).", "The isomer shift is against CaSnO₃ or SnO₂, from the density at the nucleus by a straight line that is fitted to the measured shifts of 27 sites. How well it ranks similar crystals hasn't been tested.", "Spin–orbit coupling is left out, which can move the gradients at and beside Au and Sn. In our tests it moved some heavy elements' by next to nothing, and Bi's in Bi₂Se₃ by over half."], "values": {"sites": {"Sn": {"isomer_shift_mm_per_s": 2.3, "quadrupole_splitting_mm_per_s": 0.08, "Vzz_1e21_V_per_m2": -1.02, "asymmetry": 0, "Vzz_axis": "along c (towards a neighbouring Sn)"}}}, "structure": {"cell": {"a": 7.413, "c": 3.046}, "sites": [["Cu", "4g", 0.1571, 0.6571, 0], ["Au", "4h", 0.3613, 0.8613, 0.5], ["Sn", "2b", 0, 0, 0.5]], "relaxed_in": "r²SCAN", "starting_structure": "a calculated one from the Alexandria database"}, "ground_state": {"method": "r²SCAN", "program": "dft", "energy_above_hull_meV_per_atom": 99, "magnetic_order": "none"}, "notes_on_the_results": {"notes": ["At Sn, a coarser mesh of k-points changes the quadrupole splitting by 0.02 mm/s.", "By Löwdin's projections, Sn's valence shell holds 1.63 s and 2.86 p electrons, of which the p orbital along the axis of Vzz holds 0.86 electrons, and the two across it 1.00 each on average. These counts move charge from anions to cations, so they compare only between sites with like neighbours, and to about 0.03 electron. In our tests an imbalance of under 0.2 electron followed the gradient poorly. In a few test crystals an s electron was worth about +3.6 mm/s of shift, and a p electron −0.4."]}, "run_times": {"this_property": ["r²SCAN single point with electric field gradients (10 atoms, 2,304 k-points): 21 s on 16 vCPUs (Intel Xeon).", "r²SCAN single point with electric field gradients (10 atoms, 1,100 k-points): 50 s on 4 vCPUs (Intel Xeon).", "r²SCAN single point (10 atoms, 500 k-points): 36 s on 4 vCPUs (Intel Xeon).", "Together these used 11 vCPU-minutes."]}}